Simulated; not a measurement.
{"defect": "a vacancy of O", "passivant": "2 F", "place": "1.2 Å into the amorphous Hf₀.₅Zr₀.₅O₂ from interface 1, amorphous Hf₀.₅Zr₀.₅O₂ under amorphous SiO₂", "stack": "amorphous Hf₀.₅Zr₀.₅O₂ on amorphous SiO₂", "series": ["the passivants of one O vacancy (at O222, a vacancy of O) in a stack of amorphous Hf₀.₅Zr₀.₅O₂ on amorphous SiO₂, by the passivant", "2 F, at the vacancy that O222 leaves in a stack of amorphous HfO₂ on amorphous SiO₂, and in stacks of the same bonding, by the share of Zr among Hf and Zr"], "model": "The clean cell has 225 atoms and is 11.0 × 11.0 Å in the plane. It repeats 12 Å of amorphous Hf₀.₅Zr₀.₅O₂ and 12 Å of amorphous SiO₂, with no vacuum. The periodic stack has 12 Å of amorphous Hf₀.₅Zr₀.₅O₂ and 12 Å of amorphous SiO₂, with two abrupt interfaces and no hydrogen. Both glasses were melted and quenched together, with walls to keep their cations from mixing, on the learned potential NEP89, and then annealed on the learned potential PET-MAD, while a restraint kept the layers from polarising along the normal. This one was chosen from 12 that r²SCAN relaxed, by their energies, gaps, built-in fields and odd coordinations. It was made with Hf, of which Zr then replaced half. r²SCAN aged it by keeping whichever of 483 local disturbances lowered it, and relaxed its atoms and its period at a fixed area. It is one model of many possible local structures.", "method": "Plane-wave PAW DFT in our DFT code, with waves that fade out about a cutoff of 510 eV and end at 561, the one k-point (¼, ¼, ¼) and 0.01 eV of Gaussian smearing. The meta-GGA r²SCAN and the screened hybrid HSE06 each relaxed all the atoms, at a fixed lattice. The learned potential PET-MAD, which knows no charge, relaxed 34 starts of the bare defect and 58 with the passivant, and proposed their forms. Rough neutral single points, and then the relaxed states' orbitals, suggested which charges could be stable with the Fermi level between about -0.8 and 6.7 eV on HSE06's scale below. No charge past ±4 was tried, nor past ±2 in a cell that differs from the clean one only by an O atom or an added H. r²SCAN relaxed the likeliest forms, and any that were built by rule, with the charge +2, +1 or 0 when bare and +2, +1 or 0 with the passivant. In each charge that the bare defect or the passivated one held, it also relaxed any new form among the lowest two that another learned potential found from those forms and 32 or more distortions. For the bare and the passivated defect that search had two rounds, whose starts and forms are counted together, repeats included. The second had more and other distortions, and handed up to twice as many forms to r²SCAN. HSE06 relaxed the lowest of them, and further starts. Each charge's lowest state was then solved again with a free spin and a search for lower electronic states. A charge counts only if it stays at the defect, and its periodic images are removed by this study's own solution of Komsa and Pasquarello's model for layered dielectrics. The single points are only of the charges that HSE06 holds. So small a cell can't show a shallow level. A layer's band edges are calculated apart, in the same functional on a k-mesh, and lined up by the potential at its inner atoms. They are the bulk material's, and lack a thin layer's confinement, though a monolayer's are those of the lone sheet. A crystal's have r²SCAN's shift from spin–orbit coupling, which nothing else has, and a glass's lie in the tails of its bands. No energy has vibrations or temperature.", "known_errors": "Against 10 measured activation energies of H₂'s reaction with dangling bonds and of the H's loss, with zero-point terms, HSE06 was 0.35 eV off on average (16% of their size). That missed our marks, but beat predicting no change between like cases. The others' mean misses were: HISS 0.36 eV (17%), r²SCAN 0.39 eV (18%). At the Si and Ge of a channel, its barriers counted from H₂ in the gas were on average 0.33 eV too low (21%), and its energies to free an H atom 0.48 eV too high (18%). Some of the measured barriers count from H₂ dissolved in the oxide, which could move that first error by 0.1 eV (6%) either way. Those are all in Si, SiGe, SiC or SiO₂, and no other material's, passivant's or step's energy was checked. r²SCAN's anharmonic X–H stretches were on average 2.6% from 12 measured ones, some of them on free surfaces. That failed our check, as it did no better between like cases than predicting no change. Against 10 measured levels of dangling bonds at Si and SiC under SiO₂, HSE06 was 0.58 eV off on average (28% of the gap). That failed our check, as it did no better between like cases than predicting no change. On Si its +1/0 levels were on average 0.31 eV too low (28%), and its 0/−1 levels 0.13 eV too high (12%). On SiC those of a C adatom over a second-layer C, which may not be the measured centre, were 2.01 eV too high (62%). Against 46 measured levels of main-group defects in bulk crystals, placed in the middle of such stacks' channels, HSE06 gave a value for 43, and was 0.13 eV off on average (7% of the gap). That missed our marks, but beat predicting no change between like cases. Against 24 measured levels of transition metals placed likewise, HSE06 was 0.18 eV off on average (13% of the gap). That passed our check. Against 9 measured levels in insulators, which are less surely assigned, HSE06 gave a value for 7, and was 0.54 eV off on average (8% of the insulator's calculated gap), mostly too low. That missed our marks, but beat predicting no change between like cases. Against 36 measured valence offsets at insulators, HSE06 was 0.73 eV off on average (36% of their size), mostly too low. That missed our marks, but beat predicting no change between like cases. HSE06's isotropic hyperfine couplings were a median of 22% from 9 measured ones. That missed our marks, but beat predicting no change between like cases. A 4×4 k-mesh moved r²SCAN's formation energies of seven defects by up to 0.03 eV (about 1%) in a stack on Si that is 12 Å wide, and a Si vacancy's by 0.18 eV (about 5%) in one of 11 Å. The search for forms had one round unless the method says two, and it can miss a lower one, above all in a glass. After one round, a harder search put some charge over 0.1 eV lower in r²SCAN in 18 of 70 random defects, by 0.55 eV on average (19% of those formation energies) and up to 1.3. After two, a third round did so in 8 of 50 others, by 0.47 eV on average (23% of those formation energies) and up to 1.0. A state with fewer than two unpaired electrons had our DFT code's light search for lower electronic states, and its standard one lowered none of 180 such states. In 139 defects, VASP's r²SCAN levels on the same structures differed by 0.02 eV on average (0.8% of the first layer's HSE06 gap). In 73 cases drawn at random, a wider search from another seed found a passivated form over 0.1 eV lower in r²SCAN for 21, by up to 3.44 eV (74% of its binding energy). In 69 cases, VASP's r²SCAN binding energy on the same structures differed by 0.03 eV on average (0.5%).", "notes": ["Bare: In r²SCAN charge +2 lies 0.85 eV lower, by its relaxation alone, once the defect has moved to a site nearby, which isn't counted here.", "Bare: No vacancy was annealed. An ionic glass can close up around an ionised one, so charge +2 may reach lower forms, which would raise its levels. In two bulk cells of amorphous IGZO, anneals gained 0.5 to 0.9 eV, though much of that may have been the glass's own ageing.", "With the passivant: In HSE06's charge 0 the stack has rebonded well beyond the defect, and an atom over 5 Å away has moved by over 1 Å. Its energy and levels include that rearrangement.", "With the passivant: Other charges were tried only in r²SCAN, which gave none that HSE06 took up. This cell can't show a shallow level."], "conventions": "Edges, levels and orbitals count from each functional's own valence edge of amorphous Hf₀.₅Zr₀.₅O₂, where that layer comes nearest to the bare defect. A built-in field makes that edge vary with depth, which moves any energy that changes the charge. A binding energy is what it takes to remove the passivant, and a reaction energy is negative where passivation gives energy off. An energy at an edge or at mid-gap has the Fermi level there in amorphous Hf₀.₅Zr₀.₅O₂, and each defect in its lowest held charge. Atoms keep their numbers in the clean stack, added ones follow those, and z runs across the layers. Each near atom is at its periodic image nearest the defect, so a bond may cross the cell's edge. An IAO charge is an atom's charge in our DFT code's intrinsic atomic orbitals.", "band_edges_eV": {"HSE06": {"amorphous Hf₀.₅Zr₀.₅O₂": {"valence": 0.0, "conduction": 5.31}, "amorphous SiO₂": {"valence": -0.76, "conduction": 6.71}}, "HISS": {"amorphous Hf₀.₅Zr₀.₅O₂": {"valence": 0.0, "conduction": 6.11}, "amorphous SiO₂": {"valence": -0.87, "conduction": 7.67}}, "TASK": {"amorphous Hf₀.₅Zr₀.₅O₂": {"valence": 0.0, "conduction": 5.0}, "amorphous SiO₂": {"valence": -0.76, "conduction": 7.73}}, "r²SCAN": {"amorphous Hf₀.₅Zr₀.₅O₂": {"valence": 0.0, "conduction": 4.22}, "amorphous SiO₂": {"valence": -0.66, "conduction": 5.71}}}, "binding_energy_eV": {"against 2 free F atoms": {"with both in charge 0": {"HSE06": 11.97, "HISS": 12.34, "r²SCAN": 12.62}, "at the valence edge": {"HSE06": 4.09, "HISS": 3.36, "r²SCAN": 6.34}, "at mid-gap": {"HSE06": 9.4, "HISS": 9.47, "r²SCAN": 10.56}, "at the conduction edge": {"HSE06": 11.97, "HISS": 12.34, "r²SCAN": 12.62}}}, "reaction_energy_at_mid-gap_eV": {"exchanging atoms with F₂ molecules": {"HSE06": -7.85, "HISS": -8.17, "r²SCAN": -8.85}}, "effect on the gap of amorphous Hf₀.₅Zr₀.₅O₂": {"bare, it has a deep level in the gap; with the passivant, it is neutral across the gap": ["HSE06", "HISS", "r²SCAN"]}, "lowest_held_charges_as_the_Fermi_level_rises_through_that_gap": {"bare": {"HSE06": ["+2", "0"], "HISS": ["+2", "0"], "TASK": ["+2", "0"], "r²SCAN": ["+2", "0"]}, "passivated": {"HSE06": ["0"], "HISS": ["0"], "r²SCAN": ["0"]}}, "charge_transition_levels_eV": {"bare": {"+2/+1, which are never the lowest together in HSE06": {"HSE06": 4.11, "HISS": 4.61, "TASK": 3.79, "r²SCAN": 3.22}, "+2/0": {"HSE06": 3.94, "HISS": 4.49, "TASK": 3.61, "r²SCAN": 3.14}, "+1/0, which are never the lowest together in HSE06": {"HSE06": 3.77, "HISS": 4.37, "TASK": 3.44, "r²SCAN": 3.06}}, "passivated": "No deep level was found."}, "agreement_of_the_functionals": {"spread_of_the_binding_energy_at_mid-gap": "1.16 eV, or 12% of HSE06's binding energy", "all_give_the_reaction_with_the_elements_one_sign": true, "all_give_one_effect_on_the_gap": true}, "bare_at_mid-gap_in_HSE06": [{"charge": "+2", "net_spin_moment_mu_B": 0, "atoms": [{"atom": "Hf24", "bonds_angstrom": {"O72": 1.947, "O191": 2.017, "O162": 2.036, "O195": 2.075, "O80": 2.076}, "iao_charge": 1.65, "iao_charge_in_the_clean_stack": 1.61}, {"atom": "Hf40", "bonds_angstrom": {"O46": 1.953, "O207": 2.058, "O114": 2.059, "O209": 2.078, "O198": 2.086}, "iao_charge": 1.69, "iao_charge_in_the_clean_stack": 1.68}, {"atom": "Hf20", "bonds_angstrom": {"O50": 1.998, "O195": 2.074, "O91": 2.1, "O69": 2.139, "O106": 2.15, "O109": 2.163}, "iao_charge": 1.52, "iao_charge_in_the_clean_stack": 1.57}, {"atom": "Zr3", "bonds_angstrom": {"O78": 1.927, "O80": 2.004, "O120": 2.026, "O79": 2.031, "O109": 2.173}, "iao_charge": 1.56, "iao_charge_in_the_clean_stack": 1.61}, {"atom": "O114", "bonds_angstrom": {"Hf40": 2.059, "Hf36": 2.072, "Zr25": 2.229}, "bond_angles_degrees": [102.7, 106.7, 108.6], "iao_charge": -0.8, "iao_charge_in_the_clean_stack": -0.82}, {"atom": "Hf10", "bonds_angstrom": {"O179": 1.926, "O215": 2.013, "O177": 2.016, "O91": 2.035, "O195": 2.383}, "iao_charge": 1.62, "iao_charge_in_the_clean_stack": 1.59}, {"atom": "O220", "bonds_angstrom": {"Zr17": 2.009, "Hf8": 2.127, "Zr25": 2.143}, "bond_angles_degrees": [105.3, 119.7, 122.9], "iao_charge": -0.79, "iao_charge_in_the_clean_stack": -0.8}, {"atom": "Zr17", "bonds_angstrom": {"O194": 1.951, "O220": 2.009, "O219": 2.037, "O56": 2.067, "O211": 2.113}, "iao_charge": 1.61, "iao_charge_in_the_clean_stack": 1.6}], "distances_across_the_defect_angstrom": {"Hf24–Hf20": 3.67, "Hf24–Hf40": 4.73, "Hf40–Hf20": 4.83}, "new_bonds_angstrom": {"Hf14–O171": 2.56, "Hf40–O209": 2.08}, "broken_bonds_angstrom": {"Zr3–O114": 3.23, "Hf10–O220": 3.08, "Zr17–O78": 3.18, "Zr33–O195": 3.03, "Hf40–O50": 3.15}, "largest_move_of_a_host_atom_angstrom": {"within 5 Å": 1.15, "beyond": 0.8}, "included_correction_for_periodic_images_eV": 0.15}], "passivated_in_HSE06": [{"charge": "0", "net_spin_moment_mu_B": 0, "atoms": [{"atom": "F226", "bonds_angstrom": {"Hf40": 2.074, "Hf24": 2.229}, "bond_angles_degrees": [137.8], "iao_charge": -0.5}, {"atom": "F227", "bonds_angstrom": {"Hf20": 2.017, "Hf24": 2.115}, "bond_angles_degrees": [125.9], "iao_charge": -0.46}, {"atom": "Hf24", "bonds_angstrom": {"O72": 1.951, "O162": 2.023, "O80": 2.065, "O191": 2.089, "F227": 2.115, "F226": 2.229}, "iao_charge": 1.7, "iao_charge_in_the_clean_stack": 1.61}, {"atom": "Hf40", "bonds_angstrom": {"O46": 1.991, "O50": 2.029, "F226": 2.074, "O209": 2.144, "O207": 2.195, "O198": 2.203, "O114": 2.762}, "iao_charge": 1.69, "iao_charge_in_the_clean_stack": 1.68}, {"atom": "Hf20", "bonds_angstrom": {"F227": 2.017, "O69": 2.027, "O106": 2.031, "O195": 2.048, "O109": 2.124, "O91": 2.139}, "iao_charge": 1.55, "iao_charge_in_the_clean_stack": 1.57}, {"atom": "Zr9", "bonds_angstrom": {"O184": 2.059, "O160": 2.06, "O56": 2.068, "O163": 2.12, "O113": 2.244, "O100": 2.48}, "iao_charge": 1.66, "iao_charge_in_the_clean_stack": 1.63}, {"atom": "O204", "bonds_angstrom": {"Zr13": 2.055, "Hf12": 2.06, "Zr11": 2.189}, "bond_angles_degrees": [92.0, 130.9, 134.2], "iao_charge": -0.79, "iao_charge_in_the_clean_stack": -0.8}, {"atom": "Zr11", "bonds_angstrom": {"O181": 1.989, "O84": 2.028, "O163": 2.111, "O194": 2.153, "O204": 2.189, "O65": 2.317}, "iao_charge": 1.65, "iao_charge_in_the_clean_stack": 1.64}], "distances_across_the_defect_angstrom": {"Hf24–Hf20": 3.68, "Hf24–Hf40": 4.02, "Hf40–Hf20": 4.72}, "new_bonds_angstrom": {"Hf8–O71": 2.49, "Zr9–O100": 2.48, "Hf14–O50": 2.26, "Zr19–O76": 2.47, "Hf20–F227": 2.02, "Hf24–F226": 2.23, "Hf24–F227": 2.11, "Hf40–O209": 2.14, "Hf40–F226": 2.07, "O44–Si136": 1.93}, "broken_bonds_angstrom": {"Zr9–O204": 3.07, "Zr11–O69": 3.13, "Hf20–O50": 3.57, "Hf24–O195": 3.09, "Zr35–O43": 3.13}, "largest_move_of_a_host_atom_angstrom": {"within 5 Å": 0.88, "beyond": 1.02}, "included_correction_for_periodic_images_eV": 0.0, "near_atoms_angstrom": {"F227": [0.56, 0.0, -0.77], "F226": [-0.7, 0.11, 1.13], "Hf24": [0.02, -1.79, 0.21], "Hf40": [-1.63, 1.85, 0.51], "O114": [-2.35, -0.28, -1.1], "O72": [1.51, -1.94, 1.46], "O50": [-0.62, 2.57, -1.1], "O80": [-0.36, -2.25, -1.76], "Hf20": [1.58, 0.13, -2.51], "O162": [-1.75, -2.17, 1.12], "O195": [2.44, -1.53, -1.68], "O46": [-0.53, 2.65, 1.96], "O91": [3.2, 0.79, -1.28], "O109": [-0.28, 0.01, -3.53], "O207": [-3.18, 0.72, 1.57], "O49": [0.99, 1.02, 3.35], "Hf36": [-3.51, -1.01, 0.39], "O191": [0.16, -3.87, -0.02], "O198": [-3.15, 2.35, -1.01], "O69": [1.86, 2.08, -3.0], "Si125": [0.41, 2.53, 3.24], "Si154": [-2.33, -2.34, 2.65], "O197": [-1.17, -1.89, 3.65], "O209": [-3.0, 3.39, 1.1], "O106": [2.26, -0.79, -4.18], "O84": [0.71, 2.65, -5.72], "O100": [-5.09, 3.01, -2.44], "O163": [4.08, 2.98, -4.37], "O160": [-3.22, 4.42, -4.1], "Zr11": [2.72, 2.64, -5.96], "O194": [3.72, 0.74, -6.2], "O56": [-4.74, 1.58, -5.33], "Zr9": [-4.94, 3.58, -4.85], "O181": [2.32, 4.58, -6.02], "O65": [2.01, 1.73, -7.96], "O113": [-3.89, 3.4, -6.82], "O204": [4.39, 2.93, -7.35], "Hf12": [3.94, 1.2, -8.37], "O184": [-5.49, 5.24, -5.93], "Zr13": [-5.46, 4.55, -7.87]}}], "charges_tried_and_not_held_with_the_passivant": {"r²SCAN": {"+2": "the charge or a change of bonds went elsewhere in the stack", "+1": "a hole lay in the stack's own filled states, wholly or in part"}}, "run_times": ["r²SCAN relaxation in our DFT code (225 atoms): 88 s on 16 vCPUs (AMD EPYC).", "search of the defect's forms with the learned potential PET-MAD, 4 runs (224 to 226 atoms): 142 to 505 s each on 16 vCPUs (AMD EPYC, Intel Xeon).", "r²SCAN single point with a search for lower states in our DFT code (225 atoms): 170 s on 16 vCPUs (AMD EPYC).", "r²SCAN rough single points on the proposed forms in our DFT code, 7 runs (224 to 226 atoms): 40 to 181 s each on 16 vCPUs (AMD EPYC, AMD EPYC 9755, Intel Xeon 6975P-C).", "r²SCAN relaxation in our DFT code, 27 runs (224 to 226 atoms): 13 to 32 s each on one H100.", "relaxations with a learned potential, and not DFT, 8 runs (224 to 226 atoms): 7 to 18 s each on one shared H100.", "r²SCAN single point with a search for lower states in our DFT code, 4 runs (224 to 226 atoms): 14 to 21 s each on one H100.", "HSE06 relaxation in our DFT code (225 atoms): 561 s on 16 vCPUs (AMD EPYC).", "HSE06 single point with a search for lower states in our DFT code (225 atoms): 45 s on one H200.", "HSE06 relaxation in our DFT code, 6 runs (224 to 226 atoms): 19 to 42 s each on one H100.", "HSE06 single point with a search for lower states in our DFT code, 4 runs (224 to 226 atoms): 43 to 53 s each on one H100.", "HISS single point with a search for lower states in our DFT code, 4 runs (224 to 226 atoms): 60 to 66 s each on one H100.", "HISS single point with a search for lower states in our DFT code (225 atoms): 69 s on one H200.", "TASK single point with a search for lower states in our DFT code, 3 runs (224 atoms): 14 to 22 s each on one H100.", "TASK single point with a search for lower states in our DFT code (225 atoms): 179 s on 16 vCPUs (AMD EPYC)."]}